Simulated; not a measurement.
{"material": "amorphous Y₂O₃", "defect": "Sn in place of Y", "method": "These results are calculated by density functional theory, in the hybrid HSE06 unless a key names another functional. The film is modelled by 6 periodic cells, with no surface, which were chosen from 12 for a low energy and a wide gap. First the learned potential PET-MAD-S 1.6 quenched them from the melt at about 600 K/ps, with springs to keep hot anions from pairing. r²SCAN then aged each by keeping whichever of over 100 local disturbances lowered it, and r²SCAN+rVV10 relaxed it to zero stress. Plain r²SCAN then relaxed its atoms once more. Each site is a random Y atom of a cell. The film only relaxes about the defect, and isn't melted or annealed with it, so an impurity that was there during growth may be bonded otherwise. Our plane-wave PAW DFT code relaxed each charge at fixed volume and spin, first in r²SCAN (500 eV) from distorted starts and from the neighbouring charges' structures, and then in HSE06 (450 eV) from the best of those, at the k-point (¼, ¼, ¼), with Γ too for the band edges. Spin–orbit coupling and zero-point motion are left out. Charged cells have Kumagai and Oba's correction, and vertical levels that of Gake et al., both in our own code, with the film's dielectric constants from perturbation theory in r²SCAN, at Γ in one to three of its cells.", "known_error": "In our tests, mostly on vacancies, H and main-group guests in oxides and nitrides, a site's thermodynamic level in HSE06 moved by 0.05 eV in VASP at the same structures (root mean square), by 0.2 in a cell four times as large, and by 0.2 with 60% more starts, which moved a mean of six sites by 0.1. Most hardly moved, and a few by 1 eV or more. Those starts moved HSE06's vertical levels by 0.4 eV, and formation energies in both HSE06 and r²SCAN by 0.2, apart from two sites in Si₃N₄. Where we compared them, HSE06's gaps of such cells lay from about 1.5 eV under measured ones (SiO₂ and AlN) to about 1 over (Nb₂O₅), so whether a level near an edge is in a real film's gap isn't settled.", "check_against_measurements": "In HSE06, eleven vertical levels in amorphous oxides were 0.9 eV from measured absorption, photoemission and detrapping energies (root mean square), which misses our bar of 0.6, though an absorption also has the attraction that these leave out. The error in a change was 1.2 eV, against 2.1 for predicting none. HSE06's thermodynamic levels in two silicate glasses failed against redox potentials in melts: under 80% of pairs were in order, and changes were worse than predicting none. A melt compensates each charge and these cells don't, and the errors follow the defect's charge, by about 1 eV for each unit.", "definitions": "A level is the Fermi level at which two relaxed charges are equal in energy, whatever barrier lies between them. A vertical level keeps the atoms of its first charge, and has no attraction between electron and hole. Each method's edges are its own highest filled and lowest empty levels of the same cell with nothing added. They can be tail states, and they and the film's own traps can lie on the miscoordinated atoms that a fast quench leaves. U is the level at which a charge gains an electron less that at which it loses one. It is given only at sites where every carrier is on or beside the defect, and the spin on the Sn changes in both steps with no bond between anions made or broken, so its mean needn't be the difference of the mean levels. A carrier counts as spread if under about half of it lies in a sphere of 15 atoms' volume. So small a cell can't hold a shallow, hydrogen-like state. A state with no unpaired electron is spin-restricted. Each method has its own state of each charge, which is the lowest that it found, except that one with a spread carrier has to be 0.7 eV lower to count, and one with a carrier trapped elsewhere 0.5 eV. Charges that weren't tried can be lower, as the film itself can trap further carriers. A bond is any contact within 0.45 Å of the covalent radii's sum that no third atom bridges at over 80°. Formation energies have the Fermi level at the method's own valence edge, and exchange atoms with grey Sn and hcp Y. They leave out what the glass itself gained, where undoing the defect shows a gain. If the Sn held all the change, its formal valence would be the charge plus 3. An atom's spin or share is that in its Voronoi cell.", "charges_tried": ["+1", "0", "−1"], "site": "6 of 6", "place_angstrom": [0.46, 7.74, 9.99], "bonds_of_the_Y_that_was_there_in_r2scan": "O at 2.20, O at 2.25, O at 2.29, O at 2.41, O at 2.47, O at 2.48, O at 2.54 Å", "the_host_cells_atoms_by_number_of_bonds_in_r2scan": {"O": {"3": 6, "4": 49, "5": 8}, "Y": {"5": 8, "6": 24, "7": 10}}, "structure_before_relaxing_made_from_the_r2scan_host": {"lattice_angstrom": [[11.605, -0.215, 0.183], [-0.215, 11.305, 0.391], [0.176, 0.379, 11.772]], "positions_angstrom": {"O1": [-0.41, 0.93, 12.12], "O2": [6.47, 3.55, 2.12], "O3": [4.42, 1.13, 8.62], "O4": [11.68, 0.71, 3.46], "O5": [8.88, 2.9, -0.3], "O6": [1.23, 11.81, 10.19], "O7": [3.0, 3.74, 3.3], "O8": [2.15, 9.4, 5.01], "O9": [9.16, 2.16, 5.66], "O10": [8.47, 10.74, 4.76], "O11": [7.64, 7.24, 1.96], "O12": [4.98, 7.55, 0.39], "O13": [8.04, 4.28, 8.83], "O14": [4.86, 3.92, 7.53], "O15": [8.66, 6.51, 5.47], "O16": [3.49, 5.86, 12.77], "O17": [0.85, 2.41, 6.83], "O18": [4.83, 4.09, 11.11], "O19": [11.3, 9.47, 8.98], "O20": [5.01, 6.1, 3.46], "O21": [5.11, 1.3, 1.24], "O22": [7.23, 9.46, 10.69], "O23": [4.6, -0.33, 10.94], "O24": [2.34, 4.78, 6.67], "O25": [6.36, 1.34, 4.34], "O26": [8.98, 1.95, 2.37], "O27": [11.36, -3.45, 5.2], "O28": [9.47, 0.13, 8.79], "O29": [1.27, 5.85, 9.19], "O30": [10.18, 9.02, 3.08], "O31": [7.47, 10.83, 1.96], "O32": [4.38, 6.94, 6.11], "O33": [2.37, 1.24, 0.44], "O34": [9.74, 6.92, 9.36], "O35": [5.02, 9.41, 8.68], "O36": [10.98, -0.19, 6.25], "O37": [11.0, 2.53, 9.35], "O38": [3.23, 0.76, 3.18], "O39": [2.44, 7.26, 3.02], "O40": [6.64, 6.77, 8.23], "O41": [6.85, 1.7, 10.5], "O42": [1.17, 6.44, 0.11], "O43": [11.4, 6.46, 3.01], "O44": [8.24, 9.14, 7.31], "O45": [4.02, 2.17, 5.59], "O46": [4.13, 6.34, 9.62], "O47": [10.5, 8.8, 11.59], "O48": [11.62, 3.65, 3.72], "O49": [10.12, 5.8, 12.34], "O50": [1.66, 9.56, 1.69], "O51": [8.98, 4.79, 3.36], "O52": [2.45, 3.23, 9.67], "O53": [2.2, -0.04, 7.03], "O54": [4.93, 9.97, 5.59], "O55": [4.92, 9.47, 2.63], "O56": [7.24, 1.13, 7.72], "O57": [1.97, 8.42, 8.15], "O58": [10.48, 4.89, 6.88], "O59": [6.31, 4.12, 5.04], "O60": [6.84, 8.33, 4.67], "O61": [0.95, 3.95, 12.55], "O62": [1.82, 8.77, -0.97], "O63": [6.85, 6.02, 11.0], "Y64": [6.01, 2.39, 6.48], "Y65": [12.11, 10.28, 11.99], "Y66": [0.63, 9.45, 6.77], "Y67": [9.24, 9.2, 9.6], "Y68": [9.89, -0.1, 2.38], "Y69": [11.25, 1.9, 5.21], "Y70": [2.97, 6.59, 7.81], "Y71": [7.95, 2.93, 3.99], "Y72": [4.27, 2.02, 10.8], "Y73": [4.12, 8.07, 4.18], "Y74": [10.21, 3.65, 1.7], "Y75": [6.04, 11.23, 9.72], "Y76": [6.54, 8.94, 1.12], "Y77": [1.57, 5.32, 2.31], "Y78": [12.02, 4.1, 8.07], "Y79": [7.13, 6.16, 3.88], "Y80": [2.92, 10.37, 9.27], "Y81": [4.12, 4.8, 5.22], "Y82": [8.73, 6.05, 7.61], "Y83": [3.48, 10.9, 1.71], "Y84": [4.79, 2.4, 3.14], "Y85": [0.05, 0.7, 8.11], "Y86": [3.21, 11.25, 5.59], "Y87": [0.73, 8.62, 3.51], "Y88": [3.0, 2.51, 7.56], "Y89": [2.8, 7.74, 0.74], "Y90": [7.24, 1.73, 0.84], "Y91": [6.44, 10.56, 4.01], "Y92": [8.85, 5.36, 10.76], "Y93": [1.61, 2.08, 2.36], "Y94": [0.57, 1.98, -0.86], "Y95": [9.12, 8.68, 5.16], "Y96": [5.59, 5.66, 12.82], "Y97": [9.82, 7.26, 1.63], "Y98": [5.84, 4.81, 9.26], "Y99": [2.65, 5.15, 10.88], "Y100": [10.55, 5.49, 4.78], "Y101": [6.04, 8.44, 6.84], "Y102": [8.75, 2.23, 9.43], "Y103": [8.59, 11.41, 6.92], "Y104": [5.78, 7.83, 10.08], "Sn105": [0.46, 7.74, 9.99]}}, "gap_in_hse06_ev": 5.1, "gap_in_r2scan_ev": 4.08, "levels": [{"charges": "+1/0", "above_valence_edge_in_hse06_ev": 3.36, "below_conduction_edge_in_hse06_ev": 1.74, "above_valence_edge_in_r2scan_ev": 2.57}, {"charges": "0/−1", "above_valence_edge_in_hse06_ev": 2.67, "below_conduction_edge_in_hse06_ev": 2.43, "above_valence_edge_in_r2scan_ev": 1.94}, {"charges": "+1/−1", "above_valence_edge_in_hse06_ev": 3.02, "below_conduction_edge_in_hse06_ev": 2.08, "above_valence_edge_in_r2scan_ev": 2.25}], "vertical_levels": [{"from_charge": "+1", "to_charge": "0", "above_valence_edge_in_hse06_ev": 5.15, "below_conduction_edge_in_hse06_ev": -0.04, "notes_on_hse06": ["Here it lies within the conduction band."]}, {"from_charge": "0", "to_charge": "+1", "above_valence_edge_in_hse06_ev": 1.6, "below_conduction_edge_in_hse06_ev": 3.51}, {"from_charge": "0", "to_charge": "−1", "above_valence_edge_in_hse06_ev": 4.14, "below_conduction_edge_in_hse06_ev": 0.96}, {"from_charge": "−1", "to_charge": "0", "above_valence_edge_in_hse06_ev": 1.33, "below_conduction_edge_in_hse06_ev": 3.78}], "u_by_charge_in_hse06_ev": {"0": -0.69}, "states_in_hse06": [{"charge": "+1", "unpaired_electrons": 0, "lowest_of_the_charges_tried_at_fermi_levels": "below 3.02 eV", "formation_energy_in_r2scan_ev": 4.24, "correction_included_in_hse06_ev": 0.07, "bonds_of_the_added_Sn": "O at 2.04, O at 2.07, O at 2.11, O at 2.12, O at 2.14, O at 2.37 Å", "unpaired_electrons_tried_in_either_method": [0], "starts": {"HSE06": 1, "r²SCAN": 7}, "largest_force_ev_per_angstrom": 0.049, "relaxed_positions_of_atoms_that_moved_over_0.15_angstrom": {"O16": [3.35, 5.91, 12.68], "O18": [4.67, 4.12, 11.04], "O19": [11.37, 9.13, 8.95], "O29": [1.13, 6.22, 9.08], "O42": [1.0, 6.48, -0.06], "O52": [2.18, 3.41, 9.54], "O57": [2.33, 8.71, 7.8], "O62": [1.73, 8.69, -1.14], "Y70": [2.96, 6.74, 7.75], "Sn105": [0.3, 7.79, 10.09]}}, {"charge": "0", "unpaired_electrons": 1, "carriers": "on or beside the defect", "formation_energy_in_r2scan_ev": 6.81, "bonds_of_the_added_Sn": "O at 2.09, O at 2.10, O at 2.13, O at 2.21, O at 2.47 Å", "atoms_with_most_spin": [{"atom": "Sn105", "spin": 0.44}, {"atom": "O19", "spin": 0.12, "from_the_added_atom_angstrom": 2.5, "bonds": "Y at 2.18, Y at 2.26, Y at 2.32, Sn at 2.47 Å"}, {"atom": "O42", "spin": 0.11, "from_the_added_atom_angstrom": 2.1, "bonds": "Sn at 2.13, Y at 2.20, Y at 2.31, Y at 2.71 Å"}], "other_minima": [{"uncorrected_energy_over_this_in_hse06_ev": 0.12, "unpaired_electrons": 1}], "unpaired_electrons_tried_in_either_method": [1], "starts": {"HSE06": 2, "r²SCAN": 12}, "largest_force_ev_per_angstrom": 0.026, "relaxed_positions_of_atoms_that_moved_over_0.15_angstrom": {"O34": [9.37, 6.99, 9.34], "O42": [1.23, 6.48, -0.04], "O47": [10.25, 9.03, 11.75], "Sn105": [0.77, 7.75, 9.91]}}, {"charge": "−1", "unpaired_electrons": 0, "carriers": "on or beside the defect", "lowest_of_the_charges_tried_at_fermi_levels": "above 3.02 eV", "formation_energy_in_r2scan_ev": 8.75, "correction_included_in_hse06_ev": 0.09, "bonds_of_the_added_Sn": "O at 2.10, O at 2.12, O at 2.20 Å", "unpaired_electrons_tried_in_either_method": [0, 2], "starts": {"HSE06": 1, "r²SCAN": 17}, "largest_force_ev_per_angstrom": 0.039, "relaxed_positions_of_atoms_that_moved_over_0.15_angstrom": {"O29": [1.45, 5.82, 9.23], "O34": [9.15, 7.04, 9.32], "O40": [6.5, 6.68, 8.1], "O42": [1.27, 6.31, 0.2], "O44": [8.14, 9.22, 7.23], "O47": [10.16, 9.05, 11.81], "O57": [2.18, 8.52, 7.95], "O62": [1.84, 8.59, -1.03], "Y65": [12.05, 10.17, 11.87], "Y99": [2.8, 5.06, 10.91], "Sn105": [0.52, 7.43, 10.24]}}]}